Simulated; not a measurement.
{"material": "amorphous SiO₂/largely crystalline HfO₂ with an oxide layer of 50% Ba and 50% La, at 3.6×10¹⁴ cations/cm²", "family": "thinner and thicker dipole layers between amorphous silica and largely crystalline hafnia", "design": {"dopant": "La", "codopant": "Ba", "share": 50, "cations": 4}, "added_cations_1e14_per_cm2": {"Ba": 1.81, "La": 1.81}, "method": "Learned potentials made this structure. NEP89 quenched the two films, and PET-MAD relaxed them, and then, with every mass set to 25 u, melted the middle of the stack at 5000 K, held it at 3200 K for 4.5 ps, cooled it to 1400 K in 9 ps and then to 100 K, and relaxed it. r²SCAN at 500 eV (PAW, Γ point, dipole correction) then relaxed it for up to 12 steps, towards 0.12 eV/Å. Atoms tagged 0 stayed where the potentials put them, and those tagged 2 moved as one body. The undoped stacks' and crystalline oxides' values were calculated beforehand in the DFT code, with the same PAW files. A threshold shift is the vacuum step of a blank, which is the same stack with a layer of HfO₂, less this stack's. The blank's layer has as many cations as this one. What HSE06 adds to the blank is taken from a blank with eight. No cell was tested for whether bonds still join the silica to the hafnia.", "check_against_measurements": "At this dose the method failed its check. With La, Al and Y, mean shifts from the blank were 0.165 V off, where predicting no shift gives 0.166, though the three came out in the measured order. From the stack with no layer, which wasn't the check's zero, they were 0.05 V off. The measured values were interpolated or scaled from other doses, and the other elements and quantities are unchecked at this one. No measured shift was compared for Ba. Measured with La alone, in other stacks: −55 mV for each 10¹⁴/cm² (Suarez-Segovia et al., IEEE Electron Device Letters), and −0.35 V from a cap of unknown dose (Sato et al., VLSI Symposium 2008).", "limits": "There is no silicon channel, gate metal or fixed charge, and the layer was put at the interface by hand. The potentials have no explicit long-range electrostatics. PET-MAD's energies favour large dipoles more than r²SCAN's do, so it probably exaggerates differences between layers. The slab's free faces can set its gap. The melt's height is fixed by an assumed volume for each oxide, which the added thickness mostly repeats.", "note": "This is one small glass. Its step scatters from glass to glass by 0.6 to 1.2 V, depending on the layer, so only the mean of many is a prediction. A state's shares are as the DFT code divides it among the atoms, and another division would give other shares.", "zero_of_the_shifts": "The blank only adds HfO₂ to HfO₂, which should shift nothing, yet its vacuum step lies 0.21 ± 0.05 V from that of the stack with no layer, for an unknown cause. So the zero of these shifts is unsure by about that much, and those from the blank were mostly more negative than the measured ones.", "threshold_shift_of_all_cells_V": {"mean": -0.642, "standard_error": 0.069, "cells": 128, "mean_from_the_stack_with_no_layer": -0.429}, "r2SCAN": {"vacuum_step_hafnia_less_silica_eV": -0.483, "slab_gap_eV": 3.948, "highest_filled_state_shares": {"O": 0.95, "Si": 0.0, "Hf": 0.05, "La": 0.0, "Ba": 0.0}, "lowest_empty_state_shares": {"O": 0.14, "Si": 0.0, "Hf": 0.03, "La": 0.8, "Ba": 0.02}, "threshold_shift_V": -1.509, "largest_force_left_eV_per_angstrom": 0.111, "dopants": {"Ba": {"effective_coordination_number": 6.2, "oxygen_bond_angstrom": 2.746, "share_of_its_oxygens_on_Si": 0.57, "share_of_its_oxygens_on_Hf": 0.57}, "La": {"effective_coordination_number": 4.33, "oxygen_bond_angstrom": 2.378, "share_of_its_oxygens_on_Si": 0.62, "share_of_its_oxygens_on_Hf": 0.38}}, "Si_O_Si_bridges": 43, "oxygens_on_one_Si": 10, "O_O_bonds": 0}, "structure_from_the_learned_potentials": {"cell_angstrom": [10.5, 10.5, 28.0], "elements": "O O O Si O Si O Si O O O Si Si O Si O Si O O Si O O O Si Si O O O Si Si O Si O Si O Si O Si O Si O O Si O Si O O O O Si O O O O O O O O O O Si O Si O Si O O O O O Si O Hf Hf O Hf O O O O O O Hf O Hf Hf O Hf O Hf O O O O O Hf Hf Hf O O Hf O Hf O O O O Hf Hf O O O Hf O O O Hf O O Hf O O O Hf O O O O O O Hf O Hf O O O Hf O O Hf O O Hf O O O O La O O Ba Ba La", "tags": "111010011010001111101001000000111001010101100100101101010011110010001110222112122122121111221112111212121121212122121122212221212111212212121221111111111", "positions_angstrom": [[2.563, 5.902, 9.956], [3.877, 9.164, 11.567], [4.944, 0.174, 9.858], [3.048, 6.274, 8.473], [5.71, 5.81, 9.937], [3.704, 4.766, 6.008], [3.866, 1.414, 7.518], [2.89, 10.49, 11.309], [0.022, 4.938, 14.424], [5.513, 8.206, 5.393], [6.268, 5.571, 12.587], [8.765, 9.824, 6.326], [5.03, 0.634, 8.335], [2.208, 0.648, 5.569], [9.475, 5.911, 15.24], [3.594, 1.284, 11.897], [5.626, 7.182, 9.047], [1.482, 10.282, 12.15], [8.267, 1.805, 9.941], [8.962, 6.721, 6.517], [6.142, 4.215, 14.921], [8.94, 5.704, 7.797], [10.147, 10.12, 5.481], [1.572, 5.211, 13.816], [7.987, 1.631, 8.312], [7.657, 6.452, 5.546], [0.04, 3.918, 8.954], [5.44, 9.821, 7.444], [5.764, 9.775, 5.837], [8.961, 4.293, 8.593], [9.961, 7.43, 15.545], [5.372, 9.511, 10.92], [0.882, 1.615, 8.625], [3.611, 1.467, 5.918], [2.461, 5.691, 5.405], [6.505, 5.632, 14.23], [8.666, 0.412, 7.516], [7.809, 3.068, 10.893], [1.766, 6.825, 7.652], [1.032, 0.05, 8.996], [6.324, 6.992, 7.59], [8.278, 4.398, 10.064], [2.55, 4.708, 11.034], [6.371, 1.542, 8.385], [6.106, 6.777, 5.985], [9.495, 0.263, 12.769], [8.414, 3.063, 7.663], [5.112, 5.533, 5.582], [2.442, 10.39, 9.752], [1.471, 6.856, 6.043], [6.126, 8.33, 10.084], [10.38, 10.157, 10.104], [4.819, 0.511, 5.241], [1.462, 4.97, 12.184], [8.879, 8.308, 6.922], [4.038, 4.602, 11.684], [3.632, 4.993, 7.628], [3.628, 3.132, 5.595], [2.127, 6.619, 14.205], [0.256, 2.018, 11.146], [0.052, 0.414, 11.574], [5.762, 6.924, 14.856], [1.202, 9.896, 5.988], [1.726, 8.403, 5.508], [5.568, 4.92, 11.278], [1.096, 9.805, 7.592], [4.09, 7.516, 8.671], [7.354, 10.024, 5.509], [6.171, 3.402, 10.988], [2.243, 3.356, 10.206], [0.818, 2.752, 9.766], [10.402, 6.494, 5.775], [4.12, 9.382, 22.325], [9.377, 9.378, 22.337], [5.267, 0.63, 22.759], [3.089, 9.479, 18.623], [1.628, 4.364, 19.15], [0.341, 2.378, 20.94], [4.422, 2.517, 16.521], [5.592, 5.881, 20.94], [5.263, 4.132, 22.754], [4.16, 4.982, 17.618], [4.116, 5.879, 22.324], [8.123, 2.378, 20.754], [5.496, 0.68, 16.272], [1.458, 0.63, 21.222], [1.295, 5.956, 17.186], [0.441, 7.872, 17.315], [1.86, 9.349, 16.917], [8.097, 5.821, 18.58], [0.344, 9.379, 20.942], [8.118, 5.881, 20.753], [9.394, 7.407, 18.508], [6.798, 4.08, 18.955], [9.692, 2.138, 17.335], [1.453, 7.628, 21.218], [5.737, 4.02, 16.975], [2.732, 2.313, 15.389], [9.356, 4.159, 18.966], [2.827, 0.634, 22.697], [0.719, 0.742, 17.252], [0.02, 7.624, 22.752], [2.824, 5.958, 18.599], [5.262, 7.63, 22.755], [6.893, 7.612, 19.077], [7.164, 9.138, 16.902], [8.081, 0.63, 22.715], [5.698, 7.746, 16.83], [4.117, 2.379, 22.327], [7.445, 0.574, 19.089], [2.866, 5.876, 20.735], [4.554, 0.063, 17.953], [1.454, 4.128, 21.22], [2.872, 9.39, 20.737], [1.096, 1.014, 15.242], [5.598, 9.382, 20.945], [8.108, 2.434, 18.622], [7.069, 0.931, 14.686], [2.823, 4.131, 22.693], [9.375, 2.375, 22.336], [0.338, 5.876, 20.936], [1.678, 7.742, 19.068], [8.078, 7.63, 22.71], [6.708, 4.13, 21.236], [0.02, 4.126, 22.754], [6.731, 5.928, 17.081], [2.87, 2.377, 20.736], [1.651, 0.451, 19.01], [2.824, 7.632, 22.687], [9.844, 9.751, 17.546], [8.17, 9.218, 18.616], [6.873, 2.266, 17.054], [9.372, 5.876, 22.336], [4.132, 0.995, 14.66], [8.077, 4.129, 22.71], [8.127, 9.387, 20.754], [0.378, 4.098, 17.654], [0.024, 0.627, 22.757], [8.119, 5.991, 14.335], [6.712, 0.631, 21.239], [1.691, 2.663, 17.083], [5.597, 2.38, 20.946], [6.707, 7.631, 21.237], [2.405, 3.901, 14.349], [5.039, 9.254, 15.629], [9.239, 5.131, 16.662], [6.269, 10.104, 12.094], [5.542, 1.749, 12.916], [8.127, 2.81, 12.44], [4.069, 7.695, 18.042], [7.599, 8.929, 14.019], [2.827, 8.965, 14.31], [9.075, 1.961, 14.32]]}, "structure_after_r2SCAN": {"cell_angstrom": [10.5, 10.5, 28.0], "elements": "O O O Si O Si O Si O O O Si Si O Si O Si O O Si O O O Si Si O O O Si Si O Si O Si O Si O Si O Si O O Si O Si O O O O Si O O O O O O O O O O Si O Si O Si O O O O O Si O Hf Hf O Hf O O O O O O Hf O Hf Hf O Hf O Hf O O O O O Hf Hf Hf O O Hf O Hf O O O O Hf Hf O O O Hf O O O Hf O O Hf O O O Hf O O O O O O Hf O Hf O O O Hf O O Hf O O Hf O O O O La O O Ba Ba La", "tags": "111010011010001111101001000000111001010101100100101101010011110010001110222112122122121111221112111212121121212122121122212221212111212212121221111111111", "positions_angstrom": [[2.578, 5.868, 9.946], [3.875, 9.142, 11.503], [4.956, 0.139, 9.84], [3.048, 6.274, 8.473], [5.705, 5.724, 9.826], [3.704, 4.766, 6.008], [3.866, 1.414, 7.518], [2.915, 10.5, 11.265], [0.222, 4.664, 14.353], [5.513, 8.206, 5.393], [6.369, 5.46, 12.412], [8.765, 9.824, 6.326], [5.03, 0.634, 8.335], [2.208, 0.648, 5.569], [9.624, 5.678, 15.042], [3.622, 1.294, 11.833], [5.62, 7.141, 9.032], [1.521, 10.26, 12.108], [8.316, 1.78, 9.923], [8.962, 6.721, 6.517], [6.247, 4.008, 14.684], [8.94, 5.704, 7.797], [10.147, 10.12, 5.481], [1.746, 4.974, 13.704], [7.987, 1.631, 8.312], [7.657, 6.452, 5.546], [0.04, 3.918, 8.954], [5.44, 9.821, 7.444], [5.764, 9.775, 5.837], [8.961, 4.293, 8.593], [10.088, 7.204, 15.315], [5.379, 9.462, 10.879], [0.813, 1.595, 8.567], [3.611, 1.467, 5.918], [2.461, 5.691, 5.405], [6.673, 5.435, 14.036], [8.666, 0.412, 7.516], [7.852, 3.035, 10.875], [1.766, 6.825, 7.652], [1.018, 0.05, 8.985], [6.324, 6.992, 7.59], [8.307, 4.388, 10.076], [2.606, 4.596, 10.932], [6.371, 1.542, 8.385], [6.106, 6.777, 5.985], [9.539, 0.244, 12.741], [8.414, 3.063, 7.663], [5.112, 5.533, 5.582], [2.447, 10.438, 9.712], [1.471, 6.856, 6.043], [6.134, 8.264, 10.075], [10.39, 10.129, 10.098], [4.819, 0.511, 5.241], [1.513, 4.767, 12.087], [8.879, 8.308, 6.922], [4.09, 4.5, 11.577], [3.632, 4.993, 7.628], [3.628, 3.132, 5.595], [2.302, 6.386, 14.072], [0.324, 1.992, 11.104], [0.096, 0.402, 11.556], [6.003, 6.752, 14.678], [1.202, 9.896, 5.988], [1.726, 8.403, 5.508], [5.607, 4.812, 11.151], [1.096, 9.805, 7.592], [4.09, 7.516, 8.671], [7.354, 10.024, 5.509], [6.206, 3.299, 10.868], [2.306, 3.289, 10.036], [0.834, 2.731, 9.707], [10.402, 6.494, 5.775], [4.275, 9.159, 22.07], [9.531, 9.154, 22.082], [5.421, 0.406, 22.504], [3.225, 9.243, 18.396], [1.779, 4.136, 18.899], [0.495, 2.154, 20.686], [4.576, 2.268, 16.349], [5.747, 5.658, 20.685], [5.417, 3.909, 22.499], [4.294, 4.764, 17.381], [4.271, 5.655, 22.07], [8.277, 2.154, 20.499], [5.629, 0.41, 16.096], [1.612, 0.406, 20.968], [1.422, 5.734, 16.954], [0.571, 7.65, 17.093], [1.99, 9.121, 16.695], [8.24, 5.593, 18.332], [0.498, 9.156, 20.687], [8.272, 5.658, 20.498], [9.515, 7.192, 18.259], [6.944, 3.848, 18.706], [9.823, 1.91, 17.05], [1.607, 7.405, 20.964], [5.868, 3.791, 16.761], [2.874, 2.078, 15.21], [9.51, 3.925, 18.729], [2.981, 0.411, 22.443], [0.867, 0.499, 17.019], [0.174, 7.4, 22.497], [2.961, 5.739, 18.355], [5.417, 7.406, 22.501], [7.021, 7.403, 18.797], [7.279, 8.989, 16.659], [8.235, 0.406, 22.461], [5.846, 7.536, 16.651], [4.272, 2.155, 22.072], [7.581, 0.362, 18.834], [3.02, 5.652, 20.481], [4.722, -0.189, 17.798], [1.608, 3.904, 20.965], [3.026, 9.167, 20.482], [1.286, 0.764, 15.044], [5.752, 9.159, 20.69], [8.26, 2.216, 18.372], [7.123, 0.708, 14.53], [2.978, 3.907, 22.438], [9.529, 2.152, 22.082], [0.492, 5.653, 20.682], [1.799, 7.519, 18.824], [8.232, 7.407, 22.455], [6.863, 3.907, 20.981], [0.174, 3.903, 22.5], [6.858, 5.688, 16.855], [3.025, 2.154, 20.481], [1.793, 0.228, 18.77], [2.978, 7.408, 22.433], [9.973, 9.532, 17.309], [8.304, 9.01, 18.364], [7.07, 2.073, 16.775], [9.526, 5.652, 22.081], [4.252, 0.732, 14.513], [8.231, 3.905, 22.455], [8.281, 9.164, 20.5], [0.528, 3.88, 17.423], [0.178, 0.403, 22.502], [8.308, 5.683, 14.085], [6.867, 0.407, 20.985], [1.826, 2.426, 16.878], [5.751, 2.156, 20.691], [6.862, 7.407, 20.982], [2.635, 3.682, 14.172], [5.107, 9.004, 15.462], [9.343, 4.917, 16.46], [6.306, 10.038, 12.028], [5.61, 1.684, 12.844], [8.138, 2.769, 12.417], [4.192, 7.457, 17.83], [7.745, 8.76, 13.8], [2.898, 8.771, 14.14], [9.042, 1.879, 14.376]]}, "run_times": ["melt and quench of 2 cells with the learned potential PET-MAD, 64 runs (153 atoms): 1,863 to 4,908 s each on 4 vCPUs (AMD EPYC, Intel Xeon).", "r²SCAN relaxation, 128 runs (153 atoms): 119 to 816 s each on 16 vCPUs (AMD EPYC, Intel Xeon).", "HSE06 single point, 4 runs (153 atoms): 329 to 444 s each on 16 vCPUs (AMD EPYC)."]}